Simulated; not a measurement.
{"formula": "Sc2MgCu", "space_group": "P4/mmm", "property": "optical response and colour of a metal", "method": {"name": "r²SCAN", "program": "dft", "known_error": "In our tests on 21 metals, its reflectance near 633 nm missed the measured one by 4 percentage points in the median, but by 19 to 28 in copper, TiN and AuAl₂, and in an earlier test by 38 in VN."}, "notes": ["The spectrum is that of independent particles, without local fields or spin–orbit coupling. The free electrons' damping isn't calculated, but taken as 0.1 eV. The transitions between bands are smeared by 0.1 eV, and their lifetimes, which would smooth peaks and dips, are left out.", "A reflectance is a flat surface's at normal incidence, and the colour is that of its mirror reflection in daylight. They and ε are means over polarisations. The film is free-standing and has that mean ε, and the sunlight is AM1.5G. The sphere is far smaller than the wavelength, and a value for a range is a mean over photon energy.", "r²SCAN puts the filled d bands of Cu too high, so any transitions from them begin too low, in a true metal by some tenths of an eV.", "The lowest plasmon is taken as the first energy at which ε₁ rises through zero with an ε₂ under 2, or under 5 if that zero is sharp. The strongest peak of energy loss can lie far higher. Over 8 eV ε₁ often grazes zero, so the plasmon can be many eV wide, and another zero could have counted. Its energy hasn't been tested against measurement."], "structure": {"cell": {"a": 3.253, "c": 7.69}, "sites": [["Sc", "2g", 0, 0, 0.2964], ["Mg", "1c", 0.5, 0.5, 0], ["Cu", "1d", 0.5, 0.5, 0.5]], "relaxed_in": "r²SCAN", "starting_structure": "a calculated one from the Alexandria database"}, "values": {"unscreened_plasma_energy_of_free_electrons_eV": 3.92, "least_unscreened_plasma_energy_over_polarisations_eV": 3.86, "polarisation_of_plasmon_and_onset": "none, as they are those of the mean ε", "lowest_plasmon_eV": 12.51, "interband_onset_eV": null, "reflectance_percent": {"450 nm": 46, "550 nm": 59, "633 nm": 59, "650 nm": 59}, "permittivity_at_633_nm": {"ε1": -6.2, "ε2": 14}, "interband_ε2": {"0.5 eV": 66, "0.75 eV": 47, "1 eV": 33, "1.25 eV": 23, "1.5 eV": 18, "2 eV": 13, "3 eV": 6.2, "5 eV": 7.2}, "plasmonic_quality_−ε1/ε2_at_633_nm": 0.45, "colour_CIELAB": {"L*": 80, "a*": -3, "b*": 11, "C*": 11}, "sunlight_absorbed_by_an_opaque_piece_percent": 40, "daylight_through_a_10_nm_film_percent": 36, "width_of_hyperbolic_range_eV": 0.0, "absorption_of_a_small_sphere_in_water_um2_per_um3": {"400 to 700 nm": 29, "700 to 1350 nm": 6.3}, "mean_interband_ε2_from_800_to_2500_nm": 36}, "ground_state": {"method": "r²SCAN", "program": "dft", "energy_above_hull_meV_per_atom": 7, "magnetic_order": "none"}, "notes_on_the_results": {"notes": ["The free electrons' plasma energy is 3.92 eV (3.9 across c and 4.0 along c). The mean ε₁ first rises through zero at 3.25 eV, but with an ε₂ of 5.8 that is too damped to count as a plasmon. The lowest zero that is sharp, or has little loss, is the plasmon at 12.51 eV.", "Up to 8 eV, the mean ε₂ of the transitions between bands has local peaks of 65 at 0.6 eV and 11 at 5.6 eV. It is already over 1 at 0.3 eV, the lowest energy that is looked at, so no onset is given. A clear window, in which it stays under 1 just above the plasmon, is looked for only where the plasmon lies under 5 eV.", "At 633 nm, by axis, ε is −4.1 + 14i across c and −10 + 12i along c. Depending on the polarisation, it reflects 55% across c and 67% along c, a contrast of 12 points.", "Between 0.5 and 5 eV, a small sphere of it in water absorbs with its most prominent peak at 3.10 eV, where its cross-section for each volume is 46 μm² per μm³ and ε is −1.4 + 6.0i for the polarisation that absorbs most. The sphere's plasmon needs ε₁ near −3.5 and a small ε₂.", "From 4.65 eV to 4.92 eV, ε₁ is negative for one polarisation and positive for another, and that is the widest of several such stretches. But to count as hyperbolic it has to be larger in size than ε₂ in both, and no such range is 0.05 eV wide. Within that stretch it comes nearest at 4.80 eV, where ε is −0.57 + 7.8i across c and 2.2 + 5.6i along c."]}, "run_times": {"this_property": ["r²SCAN single point with independent-particle optics (4 atoms, 726 k-points, 363-point k-mesh for the optics, 61 bands, k·p interpolation between the k-points): 37 s on 4 vCPUs (AMD EPYC)."]}}